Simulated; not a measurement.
{"formula": "Sr1.5Ca0.5SiO4", "space_group": "P2_1/c", "property": "random alloy", "of": {"alloy": "(Sr1-xCax)2SiO4", "x": 0.25}, "method": {"name": "r²SCAN on a special quasirandom cell of 112 atoms, at 0 K and without the entropy of mixing; the gap is HSE06's without spin–orbit coupling, self-consistent on one k-point, plus what a dense mesh adds in the end members, and with degenerate band edges averaged", "program": "The DFT code, and icet 4.0 for the arrangement", "known_error": "In our tests on 19 crystals other than halides to which it gave over 6 eV, HSE06 missed the measured gap, mostly an edge of absorption, by 0.65 eV on average, and was usually too narrow; in 15 alloys, mostly of tetrahedral semiconductors, its bowing was 0.2 eV off on average."}, "notes": ["Ca is spread evenly over 2 kinds of site, though real atoms may prefer one.", "The formation energy is relative to fcc Sr (ferromagnetic in r²SCAN, unlike the real metal; the moments lower that metal by about 8 meV per Sr atom), fcc Ca, diamond Si and O₂ molecules.", "Coordinates of k are in the reciprocal axes of the conventional cell."], "caution": "Some of these results are doubtful; see the notes after them.", "values": {"band_gap_eV": 6.36, "band_gap_with_spin_orbit_eV": 6.36, "gap_type": null, "valence_top_at": "zone-boundary point k = (0.5, 0, 0)", "conduction_bottom_at": "Γ", "least_direct_gap_eV": 6.36, "bowing_at_this_x_eV": 0.36, "end_members_gaps_in_this_structure_eV": {"Sr2SiO4": 6.34, "Ca2SiO4": 6.64}, "mixing_energy_meV_per_atom": 9.5, "interaction_parameter_eV_per_shared_site": 0.178, "formation_energy_eV_per_atom": -3.291, "density_g_per_cm3": 4.26, "volume_Å3_per_atom": 13.58, "volume_above_vegards_law_percent": 0.3}, "structure": {"cell": {"a": 5.63, "b": 7.006, "c": 10.908, "beta": 117.91}, "sites": [[{"Sr": 0.75, "Ca": 0.25}, "4e", 0.0301, -0.0017, 0.3017], [{"Sr": 0.75, "Ca": 0.25}, "4e", 0.3103, 0.1583, 0.075], ["Si", "4e", 0.342, 0.72, 0.082], ["O", "4e", 0.1527, 0.6781, 0.6404], ["O", "4e", 0.2516, 0.6785, 0.4303], ["O", "4e", 0.2891, 0.0068, 0.5663], ["O", "4e", 0.3415, 0.2353, 0.8166]], "relaxed_in": "r²SCAN", "starting_structure": "one between the relaxed Sr2SiO4 and Ca2SiO4, both begun in the structure of Sr2SiO4, which is a calculated one from the Materials Project"}, "ground_state": {"method": "r²SCAN", "program": "dft", "energy_above_hull_meV_per_atom": 13}, "notes_on_the_results": {"notes": ["The direct and indirect gaps are too close to tell which is the smaller.", "Among measured and predicted phases the hull is of Sr2SiO4 (P2_1/c) and Ca2SiO4 (Pnma), and lies 3 meV per atom below the end members in this structure, from which the mixing energy is taken.", "The structure is the supercell's average, in Sr2SiO4's symmetry, and the atoms lie up to 0.23 Å from its sites. A learned potential took the relaxation's first steps, and DFT finished it."]}, "run_times": {"this_property": ["r²SCAN single point, 2 runs (28 atoms): 7 s (96 k-points) and 29 s (24 k-points, spin-polarised) on 16 vCPUs.", "r²SCAN relaxation (28 atoms, 24 k-points, 5 steps): 5 s on 16 vCPUs (AMD EPYC).", "r²SCAN single point with band energies, 2 runs (28 atoms, 24 k-points): 5 s (bands at 20 k-points) and 10 s (bands at 71 k-points) on 16 vCPUs (AMD EPYC).", "The learned potential PET-MAD, first guess at the structure, which DFT may not use (28 atoms): 14 s on 4 vCPUs (AMD EPYC).", "r²SCAN single point, 3 runs (28 atoms): from 9 s (30 k-points, spin-polarised) to 11 s (120 k-points) on 16 vCPUs (AMD EPYC), summing to 29 s.", "r²SCAN single point, 2 runs (28 atoms, 32 k-points): 9 to 10 s each on 4 vCPUs (AMD EPYC).", "r²SCAN relaxation, 3 runs: from 9 s (28 atoms, 30 k-points, 4 steps) to 72 s (112 atoms, 2×2×2 k-mesh, 6 steps) on 16 vCPUs (AMD EPYC), summing to 91 s.", "r²SCAN single point with band energies, 2 runs: 13 s (112 atoms, 1 k-point, bands at 2 k-points) and 17 s (28 atoms, 30 k-points, bands at 74 k-points) on 16 vCPUs (AMD EPYC).", "r²SCAN single point with band energies, 3 runs (28 atoms): from 5 s (4 k-points, bands at 2 k-points) to 8 s (30 k-points, bands at 5 k-points) on 4 vCPUs (AMD EPYC), summing to 18 s.", "The learned potential PET-MAD, relaxations of the shaken end members, with the choice of their supercell (112 atoms): 72 s on 4 vCPUs (AMD EPYC).", "HSE06 single point with band energies, 4 runs (28 atoms, bands at 2 k-points): from 20 s (18 k-points) to 35 s (4 k-points) on 16 vCPUs (AMD EPYC), summing to 1.7 min.", "icet and the learned potential PET-MAD, search for a special quasirandom structure, and its relaxation to start DFT from (112 atoms): 1.7 min on 4 vCPUs (AMD EPYC).", "r²SCAN+SOC single point with band energies, 2 runs (28 atoms, 4 k-points, bands at 2 k-points): 9 to 10 s each on 16 vCPUs (AMD EPYC).", "HSE06 single point with unfolded bands (112 atoms, 1 k-point, bands at 2 k-points): 12 min on 16 vCPUs (AMD EPYC).", "Together these used 4.9 vCPU-hours.", "Its runs, timed or not, include those on its pure end members."]}}